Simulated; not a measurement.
{"formula": "Mn3Al2Si3O12", "space_group": "Ia-3d", "property": "the elastic constants, and the bulk, shear and Young's moduli", "method": {"name": "small strains, starting from the crystal as relaxed in AM05", "program": "VASP 6.6.1", "run_in": "AM05", "as_run": ["VASP strained the relaxed crystal, in AM05."], "in_general": "The cell is strained slightly along each independent direction, its atoms are relaxed, and the elastic constants are read from the stresses, in the ground state's own method and magnetic order. The moduli are Hill's means for a dense polycrystal at 0 K. They say how a perfect crystal gives at first, and nothing of when it yields or breaks. Our DFT code, VASP or ABINIT gives the forces and stresses, and our own scripts fit the constants to them. Outside our DFT code they also relax the atoms, and they correct VASP's stress for its cutoff."}, "notes": ["VASP strained the relaxed crystal, in AM05."], "structure": {"cell": {"a": 11.627}, "sites": [["Mn", "24c", 0.125, 0, 0.25], ["Al", "16a", 0, 0, 0], ["Si", "24d", 0.375, 0, 0.25], ["O", "96h", 0.0343, 0.048, 0.6523]], "relaxed_in": "AM05", "starting_structure": "a measured one from the Crystallography Open Database"}, "values": {"bulk_modulus_in_GPa": 164, "shear_modulus_in_GPa": 82, "Young's_modulus_in_GPa": 212}, "notes_on_the_results": {"notes": ["Elastic constants in GPa (atoms relaxed under strains of about 1%, averaged over magnetic domains): C₁₁ = 279, C₁₂ = 107, C₄₄ = 79.8.", "A polycrystal, by Hill's mean: bulk modulus 164 GPa, shear modulus 82.3 GPa, Young's modulus 212 GPa, Poisson's ratio 0.29."]}, "run_times": {"this_calculation": ["The learned potential PET-OMat, finite-difference Hessian to precondition DFT's relaxation, 5 runs (80 atoms): 34 to 86 s each on 4 vCPUs (AMD EPYC), summing to 5.2 min.", "VASP, AM05 relaxation in a fixed cell for the elastic constants, 5 runs (80 atoms, 3×3×3 k-mesh, spin-polarised): from 39 min (3 steps) to 2.4 h (7 steps) on 32 vCPUs, summing to 7.1 h.", "Together these used 228 vCPU-hours."]}}